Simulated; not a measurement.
{"formula": "BaCu3V2O8(OH)2", "space_group": "C2/m", "property": "relaxed structure and formation energy", "method": {"name": "r²SCAN", "program": "dft", "known_error": "On oxides and halides in our tests, it missed measured formation enthalpies by 0.07 eV per atom and volumes by 1% on average. Its competing phases and elements may have used any of our builds. Put on one zero, their energies agreed within 0.13 meV per atom in nine of ten, but about one magnetic run in fifty ended in another state."}, "notes": ["A learned potential took the relaxation's first steps, and DFT finished it. No distortion of lower symmetry was looked for, except any that an order of spins or orbitals brings, so the crystal may be unstable against one.", "The hull is built from a list of measured and predicted phases of these elements, in the same method. Most of those were relaxed by a learned potential and then loosely by DFT, which in a few left the potential's cell as it was.", "In our tests the cohesive energies of 22 transition metals missed by 0.4 eV per atom on average, and a compound carries its elements' errors in proportion.", "A label such as Cu1 counts that element's sites, in the structure's order.", "Our list of phases has no other structure of this formula, so none was compared.", "Its gap is called direct or indirect in the zone of the magnetic cell, which is twice as large as the crystal's primitive cell and folds its bands.", "r²SCAN can choose the wrong magnetic order, or give one to a crystal that really has none."], "caution": "Some of these results are doubtful; see the notes after them.", "structure": {"cell": {"a": 10.162, "b": 5.954, "c": 7.878, "beta": 118.54}, "sites": [["Ba", "2a", 0, 0, 0], ["Cu", "2c", 0, 0, 0.5], ["Cu", "4f", 0.25, 0.25, 0.5], ["V", "4i", 0.4212, 0, 0.2308], ["O", "4i", 0.2108, 0, 0.623], ["O", "4i", 0.2845, 0, 0.2949], ["O", "4i", 0.3402, 0, 0.9891], ["O", "8j", 0.0299, 0.255, 0.3184], ["H", "4i", 0.2631, 0, 0.7695]], "relaxed_in": "r²SCAN", "before_relaxation": {"source": "a calculated one from the Materials Project", "space_group": "C2/m", "cell": {"a": 10.32, "b": 5.988, "c": 7.846, "beta": 118.11}, "sites": [["Ba", "2a", 0, 0, 0], ["Cu", "2c", 0, 0, 0.5], ["Cu", "4f", 0.25, 0.25, 0.5], ["V", "4i", 0.4144, 0, 0.2304], ["O", "4i", 0.2089, 0, 0.624], ["O", "4i", 0.2788, 0, 0.2979], ["O", "4i", 0.3316, 0, 0.9842], ["O", "8j", 0.024, 0.2572, 0.316], ["H", "4i", 0.2613, 0, 0.7735]]}}, "values": {"formation_energy_eV_per_atom": -1.863, "energy_above_hull_meV_per_atom": 0, "cohesive_energy_eV_per_atom": 4.98, "band_gap_eV": 1.01, "gap_is_direct": false, "least_direct_gap_eV": 1.11, "density_g_per_cm3": 4.69, "volume_Å3_per_atom": 11.63, "magnetic_order": "antiferromagnetic", "kind_of_order_is_decided_in_this_method": true, "net_moment_μB_per_formula_unit": 0.0, "dimensions_of_bonding": 3, "is_polar": false, "nearest_neighbours_Å": {"O–H": 1.01, "V–O": 1.68, "Cu–O": 1.88, "Ba–O": 2.71}, "neighbours": {"Ba": "12 O (6 at 2.71 to 2.82 and 6 at 3.37 to 3.50 Å)", "Cu1": "6 O (2 at 1.88 and 4 at 2.20 Å, the nearest two 180° apart) [CuO₆ octahedron, uneven bonds, angles 82 to 98°]", "Cu2": "6 O (2 at 1.92, 2 at 2.00 and 2 at 2.34 Å) [CuO₆ octahedron, uneven bonds, angles 87 to 93°]", "V": "4 O (1 at 1.68, 1 at 1.69 and 2 at 1.76 Å) [VO₄ tetrahedron]", "O1": "1 H at 1.01 Å and 3 Cu (1 at 1.88 and 2 at 1.92 Å)", "O2": "1 V at 1.69 Å, 2 Cu at 2.34 Å and 1 Ba at 2.71 Å", "O3": "1 H at 1.52 Å (bonded to another atom), 1 V at 1.68 Å and 3 Ba (2 at 3.37 and 1 at 3.50 Å)", "O4": "1 V at 1.76 Å, 2 Cu at 2.00 and 2.20 Å and 1 Ba at 2.82 Å", "H": "1 O at 1.01 Å, facing 1 O at 1.52 Å (O–H···O 180°)"}, "shortest_distances_of_other_pairs_Å": {"Cu–Cu": 2.94, "Cu–V": 3.33, "V–V": 3.75, "Ba–V": 3.77, "Ba–Cu": 3.82}, "lowest_mixture_of_other_formulas": [{"formula": "BaCuV2O7", "space_group": "Pnma", "share_of_atoms": 0.611, "formation_energy_eV_per_atom": -2.476, "structure_is_from": "the Materials Project"}, {"formula": "CuO", "space_group": "C2/c", "share_of_atoms": 0.222, "formation_energy_eV_per_atom": -0.771, "structure_is_from": "the Materials Project"}, {"formula": "H2O", "space_group": "Cmc2_1", "share_of_atoms": 0.167, "formation_energy_eV_per_atom": -1.045, "structure_is_from": "the Materials Project"}], "energy_above_that_mixture_meV_per_atom": -5}, "measured": ["Measured at an unlisted temperature: a = 10.270 Å, b = 5.911 Å, c = 7.711 Å and β = 116.42° (Acta Geologica Sinica - English Edition, 1991; COD 9009695). The relaxed volume is 0.1% smaller. In the measured cell, the relaxed fractional coordinates put every atom but H within 0.17 Å of its measured place, and every H within 0.38 Å. A measured place of H is often rough, above all where it was found with X-rays, which hardly see H and put it too near the atom that it is bonded to.", "Measured on BaCu3(VO4)2(OH)2 (vesignieite): density 4.682 g/cm³ (single crystal, calculated specific gravity, X-ray cell).", "Measured on BaCu3(VO4)2(OH)2 (vesignieite, C2/c): density 4.69 g/cm³ (X-ray density).", "Measured: volume 11.64 Å³/atom (diffraction)."], "notes_on_the_results": {"notes": ["Through its 12 O, Ba shares edges with 6 Ba, 6 Cu and 6 V. Through its 6 O, each Cu shares edges with 2 Ba and 4 Cu, and corners with 4 V. Through its 4 O, V shares edges with 3 Ba, and corners with 6 Cu.", "The formation energy is relative to bcc Ba, fcc Cu, bcc V, O₂ molecules and H₂ molecules.", "The relaxed crystal is itself among the listed phases, one from the Materials Project, and the Materials Project or the COD lists a sample in its space group.", "In its magnetic order, a distortion shifts atoms by up to 0.07 Å, which is averaged out in the structure that is given.", "Without a U, the gap in r²SCAN of a compound with moments on an open d shell can be several times too narrow."]}, "run_times": {"relaxation_and_ground_state": ["The learned potential PET-OMat, first guess at the structure, which DFT may not use (18 atoms): 17 s on 4 vCPUs (AMD EPYC).", "r²SCAN single point, 2 runs (18 atoms): 15 s (96 k-points, light settings) and 19 s (48 k-points, spin-polarised) on 4 vCPUs (AMD EPYC).", "r²SCAN single point, 17 runs (spin-polarised): from 8 s (18 atoms, 100 k-points, light settings) to 47 s (36 atoms, 96 k-points) on 16 vCPUs (AMD EPYC), summing to 6.6 min.", "r²SCAN relaxation, 2 runs (spin-polarised): 24 s (18 atoms, 84 k-points, 7 steps) and 78 s (36 atoms, 48 k-points, 9 steps) on 16 vCPUs (AMD EPYC).", "r²SCAN single point with band energies, 2 runs (36 atoms, 96 k-points, spin-polarised): 66 s (bands at 31 k-points) and 97 s (bands at 76 k-points) on 16 vCPUs (AMD EPYC).", "Together these used 3.0 vCPU-hours."]}}